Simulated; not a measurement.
{"formula": "Ca2CrHfO6", "space_group": "P2_1/c", "property": "refractive index and optical absorption", "method": {"name": "r²SCAN+U by independent particles, moved to HSE06's gap, without excitons, local fields, phonons or spin–orbit coupling", "program": "dft", "known_error": "We have no test on magnets, and in our tests on 54 other crystals with direct gaps over 1.2 eV, it missed the refractive index measured below the gap by 3% on average."}, "notes": ["The onsets share the error of HSE06's gap. In our tests on 44 magnetic insulators of 3d metals, HSE06 missed the measured gap, mostly an edge of absorption, by 0.7 eV on average, and was usually too wide.", "Coordinates of k are in the reciprocal axes of the conventional cell.", "The remaining notes are on the crystal's structure and ground state.", "r²SCAN+U can choose the wrong magnetic order, or give one to a crystal that really has none."], "caution": "Some of these results are doubtful; see the notes after them.", "values": {"refractive_index_at_long_wavelengths": 2.19, "electronic_permittivity": 4.79, "refractive_index_at_589_nm": 2.36, "refractive_index_at_589_nm_by_polarisation": {"along b": 2.26, "at 9° from a": 2.35, "nearly perpendicular to the ab plane": 2.47}, "birefringence_at_long_wavelengths": 0.119, "birefringence_at_589_nm": 0.204, "abbe_number": null, "onset_of_direct_absorption_at_1_per_μm_eV": 2.59, "onset_above_band_gap_eV": 0.3, "onset_of_direct_absorption_at_10_per_μm_eV": 2.66, "direct_absorption_at_589_nm_per_μm": 0, "efficiency_of_an_ideal_solar_cell_0.5_μm_thick_by_direct_absorption_percent": 9.1}, "structure": {"cell": {"a": 5.425, "b": 5.566, "c": 9.377, "beta": 125}, "sites": [["Ca", "4e", 0.237, 0.0467, 0.7489], ["Cr", "2a", 0, 0, 0], ["Hf", "2d", 0.5, 0, 0.5], ["O", "4e", 0.1528, 0.2133, 0.4521], ["O", "4e", 0.2375, 0.6982, 0.4563], ["O", "4e", 0.3243, 0.0249, 0.2382]], "relaxed_in": "r²SCAN+U (U = 1 eV on Cr)", "starting_structure": "a calculated one from the Alexandria database"}, "ground_state": {"method": "r²SCAN+U", "program": "dft", "energy_above_hull_meV_per_atom": 42, "magnetic_order": "ferromagnetic"}, "notes_on_the_results": {"notes": ["Every transition is moved up by 1.72 eV, which makes the least direct gap 2.55 eV, as in HSE06. The band gap in HSE06 is 2.28 eV, and without phonons nothing is absorbed between the two.", "The transition across r²SCAN+U's least direct gap, at the zone-boundary point k = (0.5, 0, 0), is forbidden or nearly so: its Kane energy 2|p|²/m is under 0.01 eV. No transition at that point up to 3.0 eV higher has a mean Kane energy of 1 eV.", "The polarisations' onsets lie close together: their spread, from where one reaches 1 per μm to where all do, is 0.03 eV.", "Up to 10 eV, the mean ε₂, smoothed, has peaks of 4.1 at 2.8 eV, 2.1 at 4.0 eV, 4.5 at 6.9 eV and 6.0 at 8.8 eV.", "The mean index rises by 0.4052 from 656 to 486 nm, for an Abbe number of 3.4, which doesn't count, since the crystal absorbs at or near those wavelengths.", "Sunlight (AM1.5G) offers 9.2 mA/cm² above the band gap of 2.28 eV, of which a film 500 nm thick on a mirror, with no reflection at its front, absorbs 5.0 by direct transitions. With only the radiative loss of a perfect absorber with that gap, a film's efficiency would be 9.1%. That is as uncertain as the absorption near the edge.", "The shift exceeds the gap that it corrects, so the strength of the absorption near the edge is uncertain. Where that absorption is strong, the index is uncertain too, even at long wavelengths. In a magnet one shift for all transitions is crude, and those within an ion's own shell, which colour many such crystals, are missing.", "The remaining notes are on the crystal's structure and ground state.", "In our tests on oxides of tetravalent or pentavalent Cr, so narrow a gap in r²SCAN with a U was typically a quarter of HSE06's. So it may be several times too narrow, though the only one that we could set against measurement was too wide."]}, "run_times": {"this_property": ["HSE06 single point with band energies (20 atoms, 36 k-points, bands at 8 k-points, spin-polarised): 1.9 min on 16 vCPUs (AMD EPYC).", "r²SCAN+U single point with independent-particle optics, 2 runs (20 atoms, 192 k-points, spin-polarised): 77 s (1 k-point for the optics, 66 empty bands) and 24 min (94 empty bands) on 16 vCPUs (AMD EPYC).", "Together these used 7.1 vCPU-hours."]}}